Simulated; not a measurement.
{"property": "core-level binding energies and their shifts (XPS)", "surface": "amorphous Si₃N₄ with 4.3 F and 4.3 NH per nm²", "species": "The face's own top atoms, with nothing added.", "structure_from": "r²SCAN+rVV10 in our DFT code relaxed it.", "slab": "The slab was cut from a glass that learned NEP potentials quenched from the melt, and that r²SCAN+rVV10 relaxed to zero stress. Its lower part is held, and the cut bonds there are capped with H. The learned PET-MAD-S 1.6 annealed both the glass and the slab's top, and r²SCAN+rVV10 then chose among several forms. Here its cell has 31 Si, 41 N, 18 H and 5 F in all, on 1.16 nm². This is one patch of 1.2 nm² of one glass, whose sites differ from each other and from other patches'. Its top has tetrahedra that share an edge, which may be unusually reactive. The clean face is metastable, as a rearranged form of a slab of 95 atoms lies about 1.7 eV lower in r²SCAN+rVV10.", "definition": "A binding energy is the energy that takes one electron out of that atom's core shell, with the other electrons relaxed and the nuclei held, as in the main line of an X-ray photoelectron spectrum (XPS). It counts from the clean face's vacuum level, with the substrate's own lines held where they are on the clean face, as spectra are aligned in practice. A measured spectrum counts from the sample's Fermi level, and so lies several eV lower, so it's the distances between the lines here, the substrate's included, that compare with one. A shift is this line less the other, so that a positive one is a higher binding energy. Its initial-state part is the change in the depth of the shell's Kohn–Sham level without a hole, and its final-state part is the rest, which is negative where the hole is better screened. Satellites, multiplets and vibrations are left out.", "method": "Plane-wave PAW DFT in VASP 6.6.1, in r²SCAN, HSE06 and PBEsol, all on that one structure, with a cutoff of 450 eV, real-space projectors, Gaussian smearing of 0.05 eV, the Γ point, and the Coulomb kernel cut off across the vacuum. The PAW files are Si_GW, N_GW, H and F. Each energy is the difference of two self-consistent total energies, with and without the hole (ΔSCF). The hole is spherical and has no spin, and the rest of the core is frozen. The runs have no spin. The electron leaves the slab. Our own classical correction turns the thin slab, with a hole in every cell, into a thick solid with one hole. It treats the hole as a charge in a layered dielectric (after Komsa and Pasquarello, Phys. Rev. Lett. 110, 095505, 2013), whose permittivity is the slab's own answer to a field in r²SCAN. With a hole the bands' fillings are held, with few or no empty bands, so VASP's warnings of too few bands and of their order are expected. The energy is minimised until a step gains under 3 meV, or for at most 16 steps (twice, if those still gain over 30), in PBEsol from the ground state's orbitals, and then in each other functional from the last one's. That aims at the state which grows out of the ground state, though where the hole pulls an empty level down, electrons can drift into it. Charges are Bader's, from critic2, and count the hole's own. They're only a rough guide to a shift, since a hole makes its atom's basin swell, and the border between two atoms of one element moves easily. A bond here is a distance within about 0.4 Å of the sum of two covalent radii.", "scale": "The calculation gives only differences, so each functional is made to match one measured line of each element, which no shift depends on: F 1s at 694.31 eV in HF gas (as given by Beach, 1985); N 1s at 405.52 eV in NH3 gas (as given by Jana and Herbert, 2023); Si 2p3/2 at 107.1 eV in SiH4 gas (our estimate from the 107.3 eV that Ozaki et al., 2016 give for Si 2p, which we take for the doublet's centre).", "known_errors": "Our lab check was on OH, water and small molecules on oxides, half of them on TiO₂. r²SCAN missed 14 measured shifts between two lines of one element in one sample by 0.30 eV on average, or 11% of their mean size (HSE06 by 0.31 eV and PBEsol by 0.29 eV), and by 1.1 at most, and had the right sign in 14 of the 14 of 0.2 eV or more. It missed 4 distances between lines of unlike elements by 0.34 eV on average, or 0.16% (HSE06 by 0.26 eV and PBEsol by 0.53 eV), and by 0.5 at most. That met our own marks. It had no case like this one, with such a species on this sort of substrate, so these values' errors may be larger. On the molecules by which we chose the PAW files, r²SCAN's shifts differed on average from those of all-electron PySCF, whose whole core relaxes, by 0.03 eV for F (3%; 8 molecules; 0.01 eV in the final-state part alone), 0.04 eV for N (1%; 8 molecules; 0.02 eV in the final-state part alone) and 0.18 eV for Si (7%; 6 molecules; 0.11 eV in the final-state part alone). In tests on a few insulators and semiconductors, a line moved by 0.03 eV on average and 0.16 at most with the holes twice as far apart, at the same coverage (21 holes, in PBEsol); by 0.03 eV on average and 0.10 at most with a thicker slab (9 holes, in PBEsol); by 0.01 eV on average and 0.08 at most with a finer k-mesh (15 holes, in PBEsol); by 0.03 eV on average and 0.13 at most with a cutoff of 600 eV and exact projectors (9 holes, in r²SCAN). Between our thin slabs of one compound, the distance of the substrate's own lines from each other varies by up to about 0.4 eV (0.7 in SrTiO₃). A line also depends on its structure: bonds 0.02 Å shorter moved one molecule's Hf 4f by 0.22 eV.", "substrate": {"about": "Its own lines are of a hole on one atom near the clean slab's middle, which is only 5 Å under its outermost atoms, moved by their initial-state shifts to the mean of that element's atoms there.", "binding_energy_eV": {"Si 2p3/2": {"r²SCAN": 107.01, "HSE06": 107.09, "PBEsol": 106.86}, "N 1s": {"r²SCAN": 402.81, "HSE06": 402.91, "PBEsol": 402.93}}, "standard_deviation_of_those_atoms'_levels_in_r²SCAN_eV": {"Si": 0.25, "N": 0.38}, "electronic_permittivity_in_the_slab's_middle_in_r²SCAN": 4.0}, "lines": [{"line": "F 1s", "atom": "F1", "which_is": "F bonded to Si", "atoms_like_it_with_itself": 5, "bond_lengths_ang": {"Si": [1.59]}, "height_over_the_clean_face's_outermost_heavy_atom_ang": -0.9, "binding_energy_eV": {"r²SCAN": 691.57, "HSE06": 691.51, "PBEsol": 691.5}, "in_r²SCAN": {"bader_charge_without_and_with_the_hole_e": [-0.85, -0.03], "range_of_the_like_atoms'_initial-state_shifts_from_this_one_eV": [-0.15, 0.4], "correction_for_the_hole's_images_already_included_eV": 2.25}}, {"line": "N 1s", "atom": "N2", "which_is": "N bonded to H and 2 Si", "atoms_like_it_with_itself": 5, "bond_lengths_ang": {"H": [1.01], "Si": [1.69, 1.71]}, "height_over_the_clean_face's_outermost_heavy_atom_ang": -1.8, "binding_energy_eV": {"r²SCAN": 403.38, "HSE06": 403.45, "PBEsol": 403.42}, "shifts": [{"from": "the substrate's own line", "eV": {"r²SCAN": 0.56, "HSE06": 0.54, "PBEsol": 0.49}, "initial-state_part_in_r²SCAN_eV": 0.12, "final-state_part_in_r²SCAN_eV": 0.44}], "in_r²SCAN": {"bader_charge_without_and_with_the_hole_e": [-1.97, -1.63], "range_of_the_like_atoms'_initial-state_shifts_from_this_one_eV": [-0.34, 0.2], "correction_for_the_hole's_images_already_included_eV": 2.15}}, {"line": "Si 2p3/2", "atom": "Si3", "which_is": "Si bonded to F and 3 N", "atoms_like_it_with_itself": 1, "bond_lengths_ang": {"F": [1.6], "N": [1.68, 1.68, 1.7]}, "height_over_the_clean_face's_outermost_heavy_atom_ang": -2.2, "binding_energy_eV": {"r²SCAN": 107.42, "HSE06": 107.5, "PBEsol": 107.24}, "shifts": [{"from": "the substrate's own line", "eV": {"r²SCAN": 0.41, "HSE06": 0.4, "PBEsol": 0.38}, "initial-state_part_in_r²SCAN_eV": -0.02, "final-state_part_in_r²SCAN_eV": 0.43}], "in_r²SCAN": {"bader_charge_without_and_with_the_hole_e": [3.14, 3.24], "correction_for_the_hole's_images_already_included_eV": 2.11}}, {"line": "Si 2p3/2", "atom": "Si4", "which_is": "Si bonded to F and 3 N", "atoms_like_it_with_itself": 4, "bond_lengths_ang": {"F": [1.58], "N": [1.73, 1.77, 1.8]}, "height_over_the_clean_face's_outermost_heavy_atom_ang": -1.5, "binding_energy_eV": {"r²SCAN": 107.99, "HSE06": 108.08, "PBEsol": 107.78}, "shifts": [{"from": "the substrate's own line", "eV": {"r²SCAN": 0.98, "HSE06": 0.99, "PBEsol": 0.93}, "initial-state_part_in_r²SCAN_eV": 0.61, "final-state_part_in_r²SCAN_eV": 0.37}], "in_r²SCAN": {"bader_charge_without_and_with_the_hole_e": [3.1, 3.05], "range_of_the_like_atoms'_initial-state_shifts_from_this_one_eV": [-0.05, 0.38], "correction_for_the_hole's_images_already_included_eV": 2.2}}, {"line": "Si 2p3/2", "atom": "Si5", "which_is": "Si bonded to 4 N", "atoms_like_it_with_itself": 7, "bond_lengths_ang": {"N": [1.67, 1.72, 1.74, 1.74]}, "height_over_the_clean_face's_outermost_heavy_atom_ang": -3.0, "binding_energy_eV": {"r²SCAN": 107.02, "HSE06": 107.08, "PBEsol": 106.87}, "why_no_shift": "In this thin slab it's one of the atoms that set the substrate's own line.", "in_r²SCAN": {"bader_charge_without_and_with_the_hole_e": [3.08, 3.07], "range_of_the_like_atoms'_initial-state_shifts_from_this_one_eV": [-0.19, 0.38], "correction_for_the_hole's_images_already_included_eV": 2.06}}, {"line": "N 1s", "atom": "N6", "which_is": "N bonded to 3 Si", "atoms_like_it_with_itself": 1, "bond_lengths_ang": {"Si": [1.7, 1.73, 1.74]}, "height_over_the_clean_face's_outermost_heavy_atom_ang": -3.1, "binding_energy_eV": {"r²SCAN": 402.11, "HSE06": 402.22, "PBEsol": 402.28}, "why_no_shift": "In this thin slab it's one of the atoms that set the substrate's own line.", "in_r²SCAN": {"bader_charge_without_and_with_the_hole_e": [-2.3, -1.72], "correction_for_the_hole's_images_already_included_eV": 2.09}}, {"line": "N 1s", "atom": "N7", "which_is": "N bonded to 3 Si", "atoms_like_it_with_itself": 11, "bond_lengths_ang": {"Si": [1.73, 1.74, 1.74]}, "height_over_the_clean_face's_outermost_heavy_atom_ang": -2.1, "binding_energy_eV": {"r²SCAN": 403.18, "HSE06": 403.26, "PBEsol": 403.26}, "shifts": [{"from": "the substrate's own line", "eV": {"r²SCAN": 0.36, "HSE06": 0.35, "PBEsol": 0.33}, "initial-state_part_in_r²SCAN_eV": 0.23, "final-state_part_in_r²SCAN_eV": 0.13}], "in_r²SCAN": {"bader_charge_without_and_with_the_hole_e": [-2.3, -1.71], "range_of_the_like_atoms'_initial-state_shifts_from_this_one_eV": [-0.55, 0.47], "correction_for_the_hole's_images_already_included_eV": 2.14}}], "agreement_of_the_functionals": {"shifts_whose_sign_they_agree_on": 4, "shifts_whose_sign_they_disagree_on": 0, "their_mean_span": "0.05 eV, or 9% of the shifts' mean size"}, "structure": {"about": "In Å, with z along the outward normal. The atoms with lines are numbered, and the slab's nearest atoms follow.", "cell_ang": [[10.728, 0.0, 0.0], [0.593, 10.854, 0.0], [0.0, 0.0, 19.0]], "atoms": ["F1 0.00 0.00 0.00", "N2 -1.60 -2.66 -0.84", "Si3 -1.65 -6.38 -1.22", "Si4 3.02 -1.64 -0.52", "Si5 5.41 -0.58 -2.10", "N6 2.12 -4.22 -2.11", "N7 3.96 -0.33 -1.16", "H -1.56 -3.12 0.05", "F 2.55 -1.26 0.94", "Si 0.45 -0.30 -1.50", "F -2.54 -6.33 0.10", "N 6.40 0.76 -2.09", "N -2.51 -6.32 -2.66", "N -0.86 -7.87 -1.20", "Si -2.51 -1.29 -1.25", "Si 1.55 -2.79 -2.84", "N -0.62 -5.04 -1.35", "Si -1.14 -3.57 -2.21", "N 6.50 -1.77 -1.51", "Si 3.29 -4.53 -0.87", "N 4.84 -0.77 -3.73", "Si 1.07 -5.33 -1.29", "Si 3.18 1.20 -1.39", "N 4.09 -3.05 -0.42", "N 1.50 -1.68 -1.48", "H 6.74 1.05 -1.18", "H -0.93 -8.49 -0.40", "N 2.02 -5.11 0.15", "N 0.08 -3.38 -3.42", "N -1.19 -0.59 -2.31", "N 1.52 1.07 -1.90"]}, "run_times": ["the ground state of a slab in VASP, in PBEsol and then r²SCAN and then HSE06, with its answer to a field (95 atoms): 705 s on 16 vCPUs (AMD EPYC).", "a core hole of a slab in VASP, in PBEsol and then r²SCAN and then HSE06, 9 runs (95 atoms): 296 to 2,773 s each on 16 vCPUs (AMD EPYC, Intel Xeon)."]}